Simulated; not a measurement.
{"formula": "Na2Cu2CrTe4", "space_group": "C2/m", "property": "Bader charges", "method": {"name": "r²SCAN, with Bader's analysis of the density", "program": "our DFT code", "known_error": "In our tests on over 100 crystals, our DFT code's and VASP's mean charges of an element differed by 0.01 e in the median, and by about 0.3 e at most, in perchlorates, where our DFT code's match a calculation with all the electrons."}, "notes": ["Sites are numbered by element in the order of the structure's list, and are given only where an element's atoms differ by 0.05 e or more.", "A Bader charge is not an oxidation state: in a salt it's usually smaller, and in an alloy it also counts how the atoms share the space.", "Our own script averages the atoms' charges, and gives any maximum of the density on a bond between two like atoms of a non-metal or metalloid to those atoms.", "Electrons between the atoms, as in an electride, count as an atom's unless the density has a maximum there.", "The values leave out spin–orbit coupling.", "The remaining notes are on the crystal's structure and ground state.", "r²SCAN can give a metal moments that are too large, or that the real one lacks, and can choose the wrong order."], "caution": "The crystal's structure or ground state is in some doubt; see the notes after the results.", "structure": {"cell": {"a": 15.287, "b": 4.017, "c": 7.831, "beta": 113.08}, "sites": [["Na", "4i", 0.1312, 0, 0.5687], ["Cu", "4i", 0.3066, 0, 0.0133], ["Cr", "2a", 0, 0, 0], ["Te", "4i", 0.1977, 0, 0.2008], ["Te", "4i", 0.4874, 0, 0.2349]], "relaxed_in": "r²SCAN", "starting_structure": "a calculated one from the Alexandria database"}, "values": {"mean_charges_e": {"Na": 0.86, "Cu": 0.17, "Cr": 1.05, "Te": -0.78}, "charges_of_unlike_sites_e": {"Te1": -0.67, "Te2": -0.89}, "mean_basin_volumes_Å3": {"Na": 10.4, "Cu": 14.8, "Cr": 12.5, "Te": 39.6}}, "ground_state": {"method": "r²SCAN", "program": "our DFT code", "energy_above_hull_meV_per_atom": 28, "magnetic_order": "antiferromagnetic", "kind_of_order_is_decided_in_this_method": false}, "notes_on_the_results": {"notes": ["The remaining notes are on the crystal's structure and ground state.", "The magnetic order is undecided, since the lowest states are too close to rank with confidence."]}, "run_times": {"this_property": ["Our DFT code, r²SCAN single point with Bader charges (36 atoms, 120 k-points, spin-polarised): 6.1 min on 16 vCPUs (Intel Xeon)."]}}